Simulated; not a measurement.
{"title": "HCl breaking the last Si–O back bond of (*O)SiF₃, on α-cristobalite SiO₂(101) with 4.9 NH₂ per nm² (after 2 HF)", "sort": "cleavage of the last back bond", "process": "chemical etching, by neutral molecules or atoms in a vacuum, with no ions, light or solvent", "equation": "(*O)SiF₃ + HCl(g) → *OH + SiClF₃(g)", "notation": "A star marks an atom that is bound to the rest of the solid, a dot a dangling bond, and (g) one molecule or atom in the gas.", "surface": "α-cristobalite SiO₂(101) with 4.9 NH₂ per nm². On the reacting Si atom, F took the place of NH₂. The surface had already been through (*O)₃SiF + HF(g) → (*O)₂SiF₂ + *OH. Then came (*O)₂SiF₂ + HF(g) → (*O)SiF₃ + *OH. Each earlier step gave the lowest such product that a search found, whatever its barrier.", "molecules": ["HCl, hydrogen chloride"], "series": [{"series": "A molecule breaks one of a surface atom's bonds (the proton's relay: none; the surface: α-cristobalite SiO₂(101) with 4.9 NH₂ per nm²; the site: 1; the bond: to *O (a back bond); the atom's end groups: F₃; the atom's bonds to the solid: 1; the earlier steps: 2 × HF)", "what_changes": "the etchant", "here": "HCl"}, {"series": "A molecule breaks one of a surface atom's bonds (the etchant: HCl; the proton's relay: none; the atom's end groups: F₃; the atom's bonds to the solid: 1; the earlier steps: 2 × HF; the kind of bond: one to the solid)", "what_changes": "the surface and its site", "here": "α-cristobalite SiO₂(101) with 4.9 NH₂ per nm²; site 1; (*O)SiF₃; bond to *O (a back bond)"}, {"series": "A molecule breaks one of a surface atom's bonds (the etchant: HCl; the proton's relay: none; the surface: α-cristobalite SiO₂(101) with 4.9 NH₂ per nm²; the site: 1; the atom's end groups at first: F; the kind of bond: one to the solid; the earlier steps' gas: HF)", "what_changes": "the number of earlier steps on that atom", "here": "2, (*O)SiF₃, bond to *O (a back bond)"}], "method": {"slab": "The slab was cut from the bulk crystal, with two sheets of tetrahedra. Its lowest layers are held at the bulk's places, and their cut bonds are capped with H. Its top was annealed with the learned potential PET-MAD-S 1.6, and r²SCAN+rVV10 then chose among several forms. For this record DFT relaxed all but the 40 held atoms of the slab's 122 (Si₃₂N₇H₂₄O₅₆F₃), in a periodic cell of 12.86 by 12.86 Å at 99° (1.63 nm²) that is 25 Å high. The cell's sides and the held atoms' places were set beforehand, with our DFT code, another plane-wave PAW code.", "dft": "Plane-wave PAW DFT in VASP 6.6.1, with a cutoff of 500 eV, the Γ point alone, Gaussian smearing of 0.01 eV and a dipole correction. Each gas is one molecule in a box, at the same cutoff. The PAW datasets are VASP's Cl_h, F_GW_new, H_GW, N_GW_new, O_GW_new and Si, whose projectors are applied in real space on slabs. Structures were converged on r²SCAN+rVV10's own forces, to 0.03 eV/Å unless a doubt says otherwise, by our optimiser, in which a learned potential only chooses the next point. Each energy is then a single point from a fresh start, with its total moment held at a whole number. Where a closed shell on a slab had orbitals that polarise easily, or a narrow gap, a start with opposed moments was tried too, and a triplet if that won, if the gap was narrow or, in r²SCAN+rVV10, if one atom had filled and empty levels close together. A molecule with a small gap was tried at other total moments. Other methods began from r²SCAN+rVV10's moments, and on a slab kept an open shell's total. The lowest state is given, and that search can miss a lower one. The values in HSE06-D3(BJ), rev-vdW-DF2 and RPBE are such single points on r²SCAN+rVV10's structures, and not those methods' own minima or saddles. RPBE has no dispersion term, so can put a state that dispersion binds, as it does a large adsorbed molecule, far too high. Short launches in RPBE start each run, seed its spins, and print the charges of r²SCAN+rVV10's orbitals, which they then hold still. Their energies and forces, of which VASP can warn, aren't used. HSE06's exact exchange is on VASP's coarser grid (PRECFOCK = Fast), which by an estimate puts about 1% of such cases off by 0.02 to 0.05 eV, or over 10% of a small value.", "search": "Paths were searched with the potential PET-MAD (PET-MAD-S 1.6, learned from r²SCAN without spin), with D3(BJ) added. From 1 choice of reacting atoms it relaxed 152 poses with the bonds half made, tried to climb from 2 of them to saddles, and drove the bonds from 16 other starts, and found 18 paths, repeats included. 2 of the lowest paths were then tried in DFT. The record gives one that runs downhill from the gas if there is one, and otherwise the lowest, preferring those without side reactions. Each saddle has a negative curvature in DFT, and was followed down on both sides. A lower path, or another reaction altogether, may exist. Any barrier between the gas and the path's start wasn't searched for in DFT. Beside those counts, a second search from 22 new starts, with another learned potential, offered DFT one further path. The lowest product was also sought by a second search, from new starts. Adsorbed forms were then sought again, by 114 relaxations on PET-MAD, this time also keeping those in which a proton passes to a base. Some began on the nearby NH₂ groups, which was only tried for hydrogen halides. DFT relaxed 3 of the new forms, which gave the adsorbed complex.", "clusters": "A value “on a cluster” is the slab's in HSE06-D3(BJ), plus the named method's less HSE06-D3(BJ)'s on H9ClF3NOSi3, which is cut from each structure around the reacting atoms, with H on its 6 cut bonds. A gas is its own cluster. Those runs are PySCF's, all-electron and scalar-relativistic (X2C), with density fitting and no counterpoise correction. The functionals are in x2c-TZVPPall with added diffuse functions, and the VV10 and rVV10 terms are evaluated on densities that were converged without them. CCSD(T) is on restricted Hartree–Fock orbitals in x2c-TZVPPall, with a frozen core, and without the empty natural orbitals that MP2 and HSE06 hardly fill. MP2 adds those orbitals and the step to x2c-QZVPPall with diffuse functions, without extrapolating. Whatever the cluster leaves out, such as most of a molecule's binding by dispersion, stays the hybrid's. As a test of the cut, the change from r²SCAN+rVV10 to HSE06-D3(BJ) in the barrier differs by 0.04 eV between cluster and slab, or 2% of that value. In six steps of deposition, ωB97M-V's values on a cluster lay a mean 0.07 eV (6%) from its values on the whole slab in our DFT code, mostly binding more, and 0.19 eV (25%) for one adsorption.", "zero_point_terms": "They are harmonic, from the vibrations of 8 atoms at and around the reacting bonds, with all the others held. DFT's are from central differences of 0.03 Å, which soften the turning of an X–H, so that a free H₂'s or HF's reads up to about 200i cm⁻¹. "}, "known_errors": ["Where 17 saddles from the same search were set against experiments, mostly for small molecules on silicon and metals, r²SCAN+rVV10's energy from the gas was off by 0.38 eV on average (70% of their mean size), and too low in 16. Against seven measured activation energies of eliminations from silanes, halodisilanes and germanes in the gas, r²SCAN+rVV10 with zero-point terms was off by 0.18 eV on average (8%), and missed our mark on the changes between like reactions (0.28 eV off, or about 100% of their mean size). On those molecules ωB97M-V (7%) and CCSD(T) (5%) met our marks. The highest step of one atom's removal didn't predict the measured activation energies of eight whole etches of Si and SiO₂, and missed our mark. Three of those, all by halogens or their atoms, had a stage for which no path to a stable product was found, and the other five were off by 0.8 eV on average (about 80%). These checks, and any counts of repeated searches, are from calculations in our DFT code, another code. The quickest 26 of 28 steps that were searched afresh in both codes had the same sort of outcome, though in one a search found only a part of the path. Their r²SCAN+rVV10 barriers and other energies differed by a mean 0.018 eV (under 2%), and by at most 0.05 eV but for two reaction energies (0.13 and 0.28 eV), whose searches probably found different products. The other 2 weren't compared.", "In a random 44 steps with a whole barrier, a harder search from another seed moved that by a mean 0.04 eV (3%), and lowered no highest saddle by over 0.05 eV, but in two it found only a barrier 0.3 or 0.5 eV (5 or 48%) higher. Of eight with a partial or stray path, it lowered one by 1.05 eV (75% of those barriers' mean). Of 11 with no barrier, it gave a saddle in one. ", "Energies are electronic ones, extrapolated to no smearing, with no zero-point, thermal or entropy terms and no spin–orbit coupling. They hold for this slab and coverage, and the slab's size wasn't varied for this case.", "A lower adsorbed form may still lie nearby. ", "A surface that earlier steps prepared may not be in its lowest form. "], "doubts": ["Some of these results are doubtful; see the notes after them."], "reacting_bonds": {"mechanism_searched": "The reacting Si atom gains Cl, and the O atom from which it parts gains H.", "site_and_mechanism": "directly", "bonds_to_form": ["Si81–Cl123", "O85–H124"], "bonds_to_break": ["Cl123–H124", "Si81–O85"]}, "outcome": "One saddle was found on the path.", "values": [{"quantity": "barrier", "definition": "The energy of the saddle less that of the adsorbed complex. The path itself starts 0.70 eV above the latter, and no barrier between those two was calculated.", "eV": {"r²SCAN+rVV10": 1.79, "CCSD(T) on a cluster": 1.93, "HSE06-D3(BJ)": 1.85, "rev-vdW-DF2": 1.73, "RPBE": 1.89, "ωB97M-V on a cluster": 1.85}, "agreement": "The slab's 3 methods with dispersion span 0.12 eV, or 7% of r²SCAN+rVV10's value.", "zero_point_term_to_add_eV": {"r²SCAN+rVV10": -0.11}}, {"quantity": "saddle's energy from the gas", "definition": "The energy of the saddle less that of the reactants apart. It's negative where the saddle lies below the gas's level.", "eV": {"r²SCAN+rVV10": 0.84, "CCSD(T) on a cluster": 1.18, "HSE06-D3(BJ)": 0.96, "rev-vdW-DF2": 0.87, "RPBE": 1.51, "ωB97M-V on a cluster": 1.04}, "agreement": "The slab's 3 methods with dispersion agree on the sign, and span 0.12 eV, or 14% of r²SCAN+rVV10's value. RPBE, without dispersion, has the same sign as r²SCAN+rVV10.", "zero_point_term_to_add_eV": {"r²SCAN+rVV10": 0.04}}, {"quantity": "reverse barrier", "definition": "The energy of the saddle less that of the path's end.", "eV": {"r²SCAN+rVV10": 0.61, "CCSD(T) on a cluster": 0.82, "HSE06-D3(BJ)": 0.69, "rev-vdW-DF2": 0.64, "RPBE": 1.04, "ωB97M-V on a cluster": 0.76}, "agreement": "The slab's 3 methods with dispersion span 0.08 eV, or 13% of r²SCAN+rVV10's value.", "zero_point_term_to_add_eV": {"r²SCAN+rVV10": -0.09}}, {"quantity": "adsorption energy", "definition": "The energy of the adsorbed complex less that of the reactants apart. It's negative where the gas binds, and includes a proton's move to a base. Only places near the reacting sites were searched.", "eV": {"r²SCAN+rVV10": -0.94, "CCSD(T) on a cluster": -0.74, "HSE06-D3(BJ)": -0.9, "rev-vdW-DF2": -0.86, "RPBE": -0.39, "ωB97M-V on a cluster": -0.81}, "agreement": "The slab's 3 methods with dispersion agree on the sign, and span 0.08 eV, or 9% of r²SCAN+rVV10's value. RPBE, without dispersion, has the same sign as r²SCAN+rVV10.", "zero_point_term_to_add_eV": {"r²SCAN+rVV10": 0.15}}, {"quantity": "reaction energy", "definition": "The energy of the products apart less that of the reactants apart. It's negative where the step releases energy. The surface after was relaxed from this path's end, and may not be in its lowest form.", "eV": {"r²SCAN+rVV10": 0.71, "CCSD(T) on a cluster": 0.81, "HSE06-D3(BJ)": 0.73, "rev-vdW-DF2": 0.62, "RPBE": 0.23, "ωB97M-V on a cluster": 0.76}, "agreement": "The slab's 3 methods with dispersion agree on the sign, and span 0.11 eV, or 15% of r²SCAN+rVV10's value. RPBE, without dispersion, has the same sign as r²SCAN+rVV10.", "zero_point_term_to_add_eV": {"r²SCAN+rVV10": 0.11}}, {"quantity": "reaction energy to the lowest product found", "definition": "The same equation's energy, to the lowest product of a separate search over sites and conformers, which a learned potential proposed and DFT relaxed. No path to that product was calculated. This case's series take this value. Its route or site: directly. In it O85 is bonded to H124 and Si61; H124 is bonded to O85.", "eV": {"r²SCAN+rVV10": 0.49, "HSE06-D3(BJ)": 0.49, "rev-vdW-DF2": 0.41, "RPBE": 0.03}, "agreement": "The slab's 3 methods with dispersion agree on the sign, and span 0.08 eV, or 16% of r²SCAN+rVV10's value."}, {"quantity": "reaction energy before anything leaves", "definition": "The energy of the path's end less that of the reactants apart.", "eV": {"r²SCAN+rVV10": 0.23, "CCSD(T) on a cluster": 0.37, "HSE06-D3(BJ)": 0.27, "rev-vdW-DF2": 0.23, "RPBE": 0.47, "ωB97M-V on a cluster": 0.28}, "agreement": "The slab's 3 methods with dispersion agree on the sign, and span 0.04 eV, or 17% of r²SCAN+rVV10's value. RPBE, without dispersion, has the same sign as r²SCAN+rVV10.", "zero_point_term_to_add_eV": {"r²SCAN+rVV10": 0.13}}, {"quantity": "desorption energy of what leaves", "definition": "The energy of the products apart less that of the path's end. It includes the surface's relaxation afterwards, and no barrier to it was searched for. In r²SCAN+rVV10 its surface after the step lies 0.22 eV above the lowest product found, so a better way to the gas may need up to that much less.", "eV": {"r²SCAN+rVV10": 0.48, "CCSD(T) on a cluster": 0.44, "HSE06-D3(BJ)": 0.46, "rev-vdW-DF2": 0.4, "RPBE": -0.24, "ωB97M-V on a cluster": 0.48}, "agreement": "The slab's 3 methods with dispersion agree on the sign, and span 0.08 eV, or 17% of r²SCAN+rVV10's value. RPBE, without dispersion, has the opposite sign to r²SCAN+rVV10.", "zero_point_term_to_add_eV": {"r²SCAN+rVV10": -0.02}}], "rate_constants": {"about": "log₁₀ of rates in s⁻¹ over one saddle at one site, by harmonic transition-state theory. Each takes its method's energies, and r²SCAN+rVV10's quantum vibrations of the atoms that the zero-point terms cover, with those under 50 cm⁻¹ raised to that. The spread is that of the methods with dispersion. It isn't the whole error, since tunnelling, other paths, anharmonic motion and the other atoms' entropy are left out. None is given where a barrier is too low for the theory, or from a molecule that the method binds by under 3kT. They haven't been checked against measurements, and aren't rates of growth or etching.", "tables": [{"of": "From the gas over the saddle. It's for a free site and an ideal gas at 1 Torr, and holds while adsorbed molecules mostly desorb again. None is given where they would mostly fill the site.", "rates": [{"celsius": 25, "log10_per_second": {"r²SCAN+rVV10": null, "CCSD(T) on a cluster": -18.4, "HSE06-D3(BJ)": null, "rev-vdW-DF2": null, "RPBE": -23.8, "ωB97M-V on a cluster": null}}, {"celsius": 250, "log10_per_second": {"r²SCAN+rVV10": -6.4, "CCSD(T) on a cluster": -9.6, "HSE06-D3(BJ)": -7.5, "rev-vdW-DF2": -6.6, "RPBE": -12.7, "ωB97M-V on a cluster": -8.3}, "spread_in_decades": 3.2}, {"celsius": 600, "log10_per_second": {"r²SCAN+rVV10": -3.0, "CCSD(T) on a cluster": -4.9, "HSE06-D3(BJ)": -3.6, "rev-vdW-DF2": -3.1, "RPBE": -6.8, "ωB97M-V on a cluster": -4.1}, "spread_in_decades": 1.9}]}, {"of": "From the adsorbed complex over the saddle. The molecule can desorb instead, so this doesn't rank gases by how readily they react. ", "rates": [{"celsius": 25, "log10_per_second": {"r²SCAN+rVV10": -15.8, "CCSD(T) on a cluster": -18.2, "HSE06-D3(BJ)": -16.9, "rev-vdW-DF2": -14.9, "RPBE": -17.6, "ωB97M-V on a cluster": -16.8}, "spread_in_decades": 3.3}, {"celsius": 250, "log10_per_second": {"r²SCAN+rVV10": -3.5, "CCSD(T) on a cluster": -4.8, "HSE06-D3(BJ)": -4.1, "rev-vdW-DF2": -2.9, "RPBE": -4.5, "ωB97M-V on a cluster": -4.0}, "spread_in_decades": 1.9}, {"celsius": 600, "log10_per_second": {"r²SCAN+rVV10": 3.1, "CCSD(T) on a cluster": 2.4, "HSE06-D3(BJ)": 2.8, "rev-vdW-DF2": 3.5, "RPBE": 2.5, "ωB97M-V on a cluster": 2.8}, "spread_in_decades": 1.1}]}, {"of": "Backwards from the path's end over the saddle. The molecule can desorb instead, so this doesn't rank gases by how readily they react.", "rates": [{"celsius": 25, "log10_per_second": {"r²SCAN+rVV10": 3.1, "CCSD(T) on a cluster": -0.4, "HSE06-D3(BJ)": 1.7, "rev-vdW-DF2": 2.6, "RPBE": null, "ωB97M-V on a cluster": 0.5}, "spread_in_decades": 3.5}, {"celsius": 250, "log10_per_second": {"r²SCAN+rVV10": 6.8, "CCSD(T) on a cluster": 4.8, "HSE06-D3(BJ)": 6.0, "rev-vdW-DF2": 6.5, "RPBE": null, "ωB97M-V on a cluster": 5.3}, "spread_in_decades": 2.0}, {"celsius": 600, "log10_per_second": {"r²SCAN+rVV10": 8.8, "CCSD(T) on a cluster": 7.6, "HSE06-D3(BJ)": 8.3, "rev-vdW-DF2": 8.6, "RPBE": null, "ωB97M-V on a cluster": 7.9}, "spread_in_decades": 1.2}]}]}, "notes": ["In the adsorbed complex a proton is already shared or has passed to a base, and no other bond has changed. That is the lowest state found before the highest saddle."], "states": {"about": "All of these are r²SCAN+rVV10's, unless a key names another method. An atom's number is its place in the cell, and a bonded neighbour is any atom within about 1.3 times the sum of the covalent radii, which at a saddle can be a mere contact. Energies count from the surface before the step, with any arriving gas far away. An imaginary wavenumber is from DFT's curvature along a direction that the optimiser's model gave, so its size is roughly a lower limit. Stiff vibrations are the harmonic ones above 1300 cm⁻¹, of the atoms around the reacting bonds alone. A slab's gap and edges are those of the whole thin slab at its k-points, surface states and underside included, so they aren't the material's own. Where a molecule has no bound empty level, its LUMO is a state of its box. The dipole is the whole cell's, and is positive where its positive end is on top. Bader's charges are from VASP's smooth valence density, in basins that critic2 found, and in tests lay up to 0.23 e from those of our DFT code (about 6% of Si's, and 10% of H's). ", "in_order": [{"state": "the surface before the step", "is": "a minimum", "lengths_Å": {"Si81–O85": 1.58}, "bonded_neighbours_Å": {"Si81": "F121 1.57, F118 1.57, F119 1.58, O85 1.58", "O85": "Si81 1.58, Si61 1.64"}, "bader_charges_e": {"Si81": 3.28, "O85": -1.61}, "gap_eV": {"r²SCAN+rVV10": 5.47, "HSE06-D3(BJ)": 6.13}, "band_edges_from_the_vacuum_eV": {"r²SCAN+rVV10": {"highest_filled": -6.18, "lowest_empty": -0.7}, "HSE06-D3(BJ)": {"highest_filled": -6.96, "lowest_empty": -0.83}}, "dipole_e_Å": 1.01, "angles_deg": {"Si81–O85–Si61": 138}}, {"state": "the arriving gas", "is": "a molecule of HCl", "lengths_Å": {"Cl123–H124": 1.28}, "stiff_vibrations_per_cm": [2979], "bonded_neighbours_Å": {"Cl123": "H124 1.28", "H124": "Cl123 1.28"}, "bader_charges_e": {"Cl123": -0.3, "H124": 0.3}, "homo_lumo_gap_eV": {"r²SCAN+rVV10": 7.79, "HSE06-D3(BJ)": 8.3}}, {"state": "the adsorbed complex", "is": "a minimum off the path, the lowest that was found before the step's heavy atoms react, which may lie at another site", "energy_eV": -0.94, "lengths_Å": {"Cl123–H124": 1.92, "H124–N109": 1.08, "Cl123–H122": 2.0}, "stiff_vibrations_per_cm": [2355], "bonded_neighbours_Å": {"N109": "H115 1.02, H112 1.04, H124 1.08, Si82 1.81", "H122": "O78 1.00", "Cl123": "none", "H124": "N109 1.08"}, "bader_charges_e": {"N109": -1.57, "H122": 0.68, "Cl123": -0.75, "H124": 0.54, "sum over the atoms from the gas": -0.21}, "gap_eV": {"r²SCAN+rVV10": 5.21, "HSE06-D3(BJ)": 5.77}, "dipole_e_Å": 0.6, "other_bonds_since_the_reactants": "N109–H124 formed"}, {"state": "the path's start", "is": "a minimum", "energy_eV": -0.25, "lengths_Å": {"Si81–Cl123": 3.41, "O85–H124": 2.83, "Cl123–H124": 1.3, "Si81–O85": 1.59}}, {"state": "the saddle", "is": "a saddle", "energy_eV": 0.84, "lengths_Å": {"Si81–Cl123": 2.57, "O85–H124": 1.12, "Cl123–H124": 1.7, "Si81–O85": 1.71}, "angles_deg": {"H124–Cl123–Si81": 54, "O85–Si81–Cl123": 73, "Cl123–H124–O85": 138, "Si81–O85–H124": 94}, "imaginary_wavenumber_per_cm": 351, "stiff_vibrations_per_cm": [1808], "bonded_neighbours_Å": {"Si81": "F121 1.57, F119 1.58, F118 1.59, O85 1.71, Cl123 2.57", "O85": "H124 1.12, Si81 1.71, Si61 1.73", "Cl123": "H124 1.70, Si81 2.57", "H124": "O85 1.12, Cl123 1.70"}, "bader_charges_e": {"Si81": 3.25, "O85": -1.55, "Cl123": -0.68, "H124": 0.62}, "gap_eV": {"r²SCAN+rVV10": 5.44, "HSE06-D3(BJ)": 6.18}, "dipole_e_Å": 0.64}, {"state": "the path's end", "is": "a minimum", "energy_eV": 0.23, "lengths_Å": {"Si81–Cl123": 2.01, "O85–H124": 0.97, "Cl123–H124": 3.03, "Si81–O85": 2.77}, "stiff_vibrations_per_cm": [3672], "bonded_neighbours_Å": {"Si81": "F118 1.57, F119 1.57, F121 1.58, Cl123 2.01", "O85": "H124 0.97, Si61 1.64", "Cl123": "Si81 2.01", "H124": "O85 0.97"}, "bader_charges_e": {"Si81": 3.21, "O85": -1.47, "Cl123": -0.74, "H124": 0.68}, "gap_eV": {"r²SCAN+rVV10": 5.37, "HSE06-D3(BJ)": 6.05}, "dipole_e_Å": 0.99}, {"state": "the surface after the step", "is": "a minimum", "lengths_Å": {"O85–H124": 0.97}, "stiff_vibrations_per_cm": [3738], "bonded_neighbours_Å": {"O85": "H124 0.97, Si61 1.63", "H124": "O85 0.97"}, "bader_charges_e": {"O85": -1.46, "H124": 0.66}, "gap_eV": {"r²SCAN+rVV10": 5.46, "HSE06-D3(BJ)": 6.06}, "band_edges_from_the_vacuum_eV": {"r²SCAN+rVV10": {"highest_filled": -6.01, "lowest_empty": -0.55}, "HSE06-D3(BJ)": {"highest_filled": -6.8, "lowest_empty": -0.73}}, "dipole_e_Å": 1.25}, {"state": "the leaving gas", "is": "a molecule of SiClF₃", "lengths_Å": {"Si81–Cl123": 2.0}, "bonded_neighbours_Å": {"Si81": "F119 1.57, F121 1.57, F118 1.57, Cl123 2.00", "Cl123": "Si81 2.00"}, "bader_charges_e": {"Si81": 3.22, "Cl123": -0.74}, "homo_lumo_gap_eV": {"r²SCAN+rVV10": 8.68, "HSE06-D3(BJ)": 9.22}}]}, "structures": {"about": "Positions in Å of the reacting groups and the atoms that hold them, with the vacuum along +z. The minima and saddles are r²SCAN+rVV10's. The slab is periodic in its plane, so two bonded atoms may be printed a cell apart.", "the path's start": "Si61 7.44 14.09 11.83; Si81 5.75 13.76 14.31; O85 6.40 13.40 12.90; F118 4.66 14.89 14.29; F119 6.83 14.34 15.30; F121 5.09 12.48 14.94; Cl123 8.26 11.61 15.13; H124 7.84 11.22 13.96", "the saddle": "Si61 7.59 14.07 11.76; Si81 6.22 13.69 14.52; O85 6.80 13.17 12.99; F118 5.27 14.87 14.03; F119 7.16 14.52 15.46; F121 5.18 12.70 15.17; Cl123 7.95 11.83 14.96; H124 7.43 12.36 13.43", "the path's end": "Si61 7.53 13.94 11.79; Si81 6.10 13.61 15.46; O85 6.74 12.96 12.84; F118 5.49 14.73 14.55; F119 7.67 13.57 15.38; F121 5.79 14.08 16.94; Cl123 5.25 11.80 15.25; H124 7.12 12.07 12.88"}, "notes_on_the_results": {"doubts": ["Its top sheet keeps the crystal's tilts. In r²SCAN+rVV10 another pattern of tilts is lower, by 9 meV for each NH₂.", "The path's start lies 0.70 eV above the adsorbed complex. No path up to it was converged, so a higher saddle may lie there."]}, "run_times": ["search for the lowest product with the learned potential PET-MAD and D3(BJ), 3 runs (120 to 124 atoms): 306 to 725 s each on 16 vCPUs (AMD EPYC).", "relaxations with the learned potential PET-MAD and D3(BJ) (122 atoms): 343 s on 8 vCPUs (AMD EPYC).", "search for the step's paths with the learned potential PET-MAD and D3(BJ) (124 atoms): 4,629 s on 16 vCPUs (AMD EPYC).", "starts for a second search with the learned potential PET-MAD and D3(BJ) (124 atoms): 349 s on 8 vCPUs (Intel Xeon).", "searches for saddles and their ends with a learned potential, and not DFT (124 atoms): 44 s on one shared H100.", "single points on a second search's paths with the learned potential PET-MAD and D3(BJ) (124 atoms): 72 s on 4 vCPUs (Intel Xeon).", "first guesses at the step's saddles with the learned potential PET-MAD and D3(BJ) (124 atoms): 351 s on 16 vCPUs (Intel Xeon).", "relaxations with a learned potential, and not DFT (119 atoms): 16 s on one shared H100.", "checks of the proposed structures with the learned potential PET-MAD and D3(BJ) (124 atoms): 50 s on 8 vCPUs (AMD EPYC).", "search for adsorbed complexes with the learned potential PET-MAD and D3(BJ) (124 atoms): 678 s on 16 vCPUs (AMD EPYC).", "single points of a molecule or a capped cluster in HSE06-D3(BJ), ωB97M-V, r²SCAN+rVV10, in a triple-zeta basis, in PySCF, 7 runs (2 to 18 atoms): 6 to 201 s each on 8 vCPUs (AMD EPYC, Intel Xeon).", "CCSD(T) of a molecule or a capped cluster in a triple-zeta basis, with MP2 in a quadruple-zeta one, in PySCF, 4 runs (16 to 18 atoms): 310 to 959 s each on 16 vCPUs (AMD EPYC).", "CCSD(T) of a molecule or a capped cluster in a triple-zeta basis, with MP2 in a quadruple-zeta one, in PySCF, 3 runs (2 to 13 atoms): 8 to 66 s each on 8 vCPUs (AMD EPYC, Intel Xeon)."]}